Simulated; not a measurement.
{"formula": "La4RuIr", "space_group": "C2/c", "property": "relaxed structure and formation energy", "method": {"name": "r²SCAN", "program": "our DFT code", "known_error": "On alloys and other crystals with few anions or none in our tests, it missed measured formation enthalpies by 0.05 eV per atom and volumes by 1.5% on average. Its competing phases and elements may have used any of our builds. Put on one zero, their energies agreed within 0.13 meV per atom in nine of ten, but about one magnetic run in fifty ended in another state."}, "notes": ["DFT took every step of the relaxation. No distortion of lower symmetry was looked for, except any that an order of spins or orbitals brings, so the crystal may be unstable against one.", "The values with spin–orbit coupling rest on a further run, with no atom moved. All the others leave it out. In our tests on six compounds, our DFT code and VASP differed by 0.01 eV per atom on average in the coupling's effect on the formation energy.", "The hull is built from a list of measured and predicted phases of these elements, in the same method. Most of those were relaxed by a learned potential and then loosely by DFT, which in a few left the potential's cell as it was.", "In our tests the cohesive energies of 22 transition metals missed by 0.4 eV per atom on average, and a compound carries its elements' errors in proportion.", "The states at the Fermi level are averaged over about 0.1 eV.", "A label such as La1 counts that element's sites, in the structure's order.", "The formation energy is relative to double hcp La, hcp Ru and fcc Ir."], "caution": "Some of these results are doubtful; see the notes after them.", "values": {"formation_energy_eV_per_atom": -0.474, "energy_above_hull_meV_per_atom": 28, "cohesive_energy_eV_per_atom": 5.33, "band_gap_eV": 0.0, "states_at_fermi_level_per_eV_per_atom": 0.81, "unenhanced_sommerfeld_coefficient_mJ_per_K2_per_mol_of_atoms": 1.92, "density_g_per_cm3": 7.51, "volume_Å3_per_atom": 31.28, "magnetic_order": "none", "formation_energy_with_spin_orbit_eV_per_atom": -0.459, "band_gap_with_spin_orbit_eV": 0.0, "states_at_fermi_level_with_spin_orbit_per_eV_per_atom": 0.81, "dimensions_of_bonding": 3, "is_polar": false, "nearest_neighbours_Å": {"La–Ru": 2.59, "La–Ir": 2.82}, "neighbours": {"La1": "1 Ru at 2.59 Å, 1 Ir at 2.82 Å (Ru–La–Ir 106°) and 6 La at 3.83 to 3.95 Å", "La2": "2 Ir at 2.88 and 2.98 Å, 2 Ru at 2.91 and 3.16 Å and 6 La at 3.83 to 3.91 Å", "Ru": "6 La (2 at 2.59, 2 at 2.91 and 2 at 3.16 Å, the nearest two 107° apart) [octahedron, uneven bonds, angles 79 to 107°]", "Ir": "6 La (2 at 2.82, 2 at 2.88 and 2 at 2.98 Å) [octahedron, angles 82 to 104°]"}, "lowest_mixture_of_other_formulas": [{"formula": "La2Ir", "space_group": "Pnma", "share_of_atoms": 0.5, "formation_energy_eV_per_atom": -0.685, "structure_is_from": "Alexandria"}, {"formula": "La2Ru", "space_group": "Pnma", "share_of_atoms": 0.5, "formation_energy_eV_per_atom": -0.319, "structure_is_from": "OQMD"}], "energy_above_that_mixture_meV_per_atom": 28}, "structure": {"cell": {"a": 8.614, "b": 15.465, "c": 7.082, "beta": 127.27}, "sites": [["La", "8f", 0.2334, 0.1978, 0.2338], ["La", "8f", 0.2468, 0.4505, 0.2513], ["Ru", "4e", 0, 0.0983, 0.25], ["Ir", "4e", 0, 0.5859, 0.25]], "relaxed_in": "r²SCAN", "before_relaxation": {"source": "a calculated one from the Alexandria database", "space_group": "C2/c", "cell": {"a": 8.607, "b": 15.478, "c": 7.108, "beta": 127.17}, "sites": [["La", "8f", 0.2368, 0.1984, 0.238], ["La", "8f", 0.2484, 0.4502, 0.252], ["Ru", "4e", 0, 0.0943, 0.25], ["Ir", "4e", 0, 0.5857, 0.25]]}}, "notes_on_the_results": {"notes": ["Started from a learned potential's guess instead, DFT relaxes the crystal into another form, which isn't clearly lower.", "Another structure of this formula, one from Alexandria in space group Cmmm, lies 9 meV per atom below the crystal. That structure has a formation energy of −0.483 eV per atom and 32.9 Å³ per atom, and is listed with 6 atoms in its primitive cell. On its own mesh of k-points, that structure's gap is zero in r²SCAN.", "No lower state came from starting with parallel or opposed spins."]}, "run_times": {"relaxation_and_ground_state": ["The learned potential PET-MAD, first guess at the structure, which DFT may not use (12 atoms): 14 s on 4 vCPUs (AMD EPYC).", "Our DFT code, r²SCAN single point, 4 runs (12 atoms): from 30 s (90 k-points, light settings) to 76 s (36 k-points, spin-polarised) on 4 vCPUs (Intel Xeon), summing to 3.2 min.", "Our DFT code, r²SCAN single point, 12 runs (12 atoms): from 20 s to 41 s (both of those: 90 k-points, spin-polarised, light settings) on 16 vCPUs, summing to 5.6 min.", "Our DFT code, r²SCAN relaxation, 5 runs (12 atoms): from 19 s (120 k-points, 6 steps) to 80 s (120 k-points, 12 steps) on 16 vCPUs, summing to 3.6 min.", "Our DFT code, r²SCAN single point with band energies (12 atoms, 128 k-points, bands at 173 k-points): 67 s on 16 vCPUs (Intel Xeon).", "Our DFT code, r²SCAN single point with density of states (12 atoms, 48 k-points, 384-point k-mesh for the density of states): 35 s on 16 vCPUs (Intel Xeon).", "Our DFT code, r²SCAN+SOC single point with density of states (12 atoms, 48 k-points, 384-point k-mesh for the density of states): 2.7 min on 16 vCPUs (Intel Xeon).", "Together these used 3.9 vCPU-hours."]}}